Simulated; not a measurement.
{"formula": "KNa2O(OH)", "space_group": "I4mm", "property": "point defect", "of": {"defect": "Mg on Na's site"}, "method": {"name": "r²SCAN supercell at one k-point, searched from several starting structures in PBEsol, corrected for its size, and set against HSE06's band edges", "program": "VASP 6.6.1, with our DFT code for the band edges and the permittivity, and pydefect 0.10.1 for the correction"}, "notes": ["Charges from +1 to −1 were calculated, in a supercell of 54 atoms whose images lie 9.8 Å apart. There, at one mean-value k-point, away from Γ, VASP relaxed nine defect structures with PBEsol, and then, with r²SCAN, the best at each charge that the defect held. A relaxation stops, often at its first step in the second functional, once it is predicted to gain under 4 meV more in the first or 8 meV in the second, and that gain is counted. One that runs out of steps may have up to 50 meV left. The size correction (after Kumagai and Oba) uses a static permittivity of 8.2 to 14.2 by axis.", "The remaining notes are on the crystal's structure and ground state.", "The gap in r²SCAN is typically 20 to 30% too narrow, by our tests."], "caution": "Some of these results are doubtful; see the notes after them.", "values": {"host_band_gap_eV": 3.84, "stable_charges": [1, 0], "transition_levels": [{"charges": "+1/0", "above_valence_band_eV": 3.8, "below_conduction_band_eV": 0.04, "kind": "shallow donor"}], "formation_energy_with_fermi_level_at_valence_band_top_eV": {"+1": -1.71, "0": 2.09}, "formation_energy_with_fermi_level_in_mid_gap_eV": 0.21, "growth_for_these_energies": {"favours_the_defect": "most", "chemical_potentials_from_elements_at_0_K_eV": {"Mg": -2.33, "Na": -0.23}, "in_equilibrium_with": ["the phases into which the crystal would decompose, in its place", "H₂ gas at 1000 K and 1 bar", "elemental K", "solid Na₂O from the Materials Project", "solid KOH from the Materials Project", "solid MgO from the Materials Project"]}}, "structure": {"cell": {"a": 3.901, "c": 10.448}, "sites": [["K", "2a", 0, 0, 0], ["Na", "4b", 0, 0.5, 0.2416], ["O", "2a", 0, 0, 0.364], ["O", "2a", 0, 0, 0.6302], ["H", "2a", 0, 0, 0.4601]], "relaxed_in": "r²SCAN", "starting_structure": "a calculated one, made by putting other elements into a structure from the Materials Project or the Crystallography Open Database and relaxing it with the learned potential PET-OMat"}, "ground_state": {"method": "r²SCAN", "program": "our DFT code", "energy_above_hull_meV_per_atom": 41, "magnetic_order": "none"}, "notes_on_the_results": {"notes": ["Aligned by the mean electrostatic potential, HSE06's valence-band top lies 0.73 eV below r²SCAN's, and its conduction-band bottom 0.13 eV above r²SCAN's, whose gap is 2.98 eV with the supercell's settings. Unless it is said below, a deep level stays put while those edges move, so its depth changes by that edge's shift.", "The level (+1/0) is shallow: no deeper state of its electron was found by a search that began in PBEsol, and a hydrogen-like model with a calculated band mass of 0.41 free-electron masses binds it by roughly 0.04 eV.", "At a charge of +1, it has 4 O at 1.95 to 2.06 Å and 4 Na at 2.82 Å, where Na had 4 O at 2.27 to 2.33 Å and 4 Na at 2.76 Å.", "These energies put the crystal 41 meV per atom above its competing phases of other formulas, so it is taken as level with them, which narrows the chemical potentials' range or fixes them.", "At a charge of −1 the extra electrons spread widely from each of the search's usual starting structures that settled in PBEsol, whose conduction band lies too low. So three distorted starting structures were relaxed again at a k-point where that band lies 0.88 eV higher. The lowest structure that kept those electrons localised was relaxed in r²SCAN at the usual k-point, and kept them there too.", "With the Fermi level at the valence-band top, the formation energy is 7.38 eV at a charge of −1. By these runs that charge is never stable, and in a larger cell the defect may not keep it.", "H₂ and O₂ are taken as no richer than at 1000 K and 1 bar, and all else is at 0 K. With the Fermi level less than 1.71 eV above the valence-band top its energy is below zero, so it would form until it had pushed the Fermi level back.", "Only the nearest neighbours are listed, so longer bonds may be left out. HSE06 often makes so wide a gap too narrow, by a few tenths of an eV or, in the widest, by over 2 eV, so levels may lie further from one edge or both than is given, and one just inside the true gap may be missed. The edges' error also passes into the formation energies of charged states, and of those with a shallow or localised carrier."], "on_the_method": {"known_error": "Twenty donors' levels were 0.15 eV from measured ones on average, but the seven deeper than 0.1 eV were 0.4 off and the worst 1.4; formation energies were 0.5 eV off for Schottky and Frenkel pairs, nearly all in halides, and a like calculation of neutral oxygen vacancies was 0.8 eV off."}}, "run_times": {"this_property": ["Our DFT code, r²SCAN single point (6 atoms, 128 k-points): 5 s on 4 vCPUs (Intel Xeon).", "Our DFT code, HSE06 single point with band energies, 2 runs (6 atoms, 147 k-points): 2.6 min (bands at 2 k-points) and 2.7 min (bands at 1 k-point) on 16 vCPUs (Intel Xeon).", "Our DFT code, r²SCAN single point with band energies (6 atoms, 243 k-points, bands at 4 k-points): 5 s on 4 vCPUs (Intel Xeon).", "Our DFT code, r²SCAN DFPT Γ-point phonons, permittivity and Born charges with their ground state (6 atoms, 128 k-points, further k-points of its own for the field's response): 17 s on 4 vCPUs (Intel Xeon).", "pydefect, finite-size charge corrections, 9 runs: 2 to 3 s each on 4 vCPUs (AMD EPYC), summing to 26 s.", "Its runs, timed or not, include those on the perfect crystal, and any on an element, but not those behind its hull of competing phases."]}}